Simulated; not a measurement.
{"formula": "BaFePuO6", "space_group": "P-31c", "property": "relaxed structure and formation energy", "method": {"name": "r²SCAN+U (U = 2.5 eV on Fe)", "program": "dft", "known_error": "On oxides and halides with a U in our tests, it missed measured formation enthalpies by 0.03 eV per atom and volumes by 1% on average."}, "notes": ["A learned potential took the relaxation's first steps, and DFT finished it. No distortion of lower symmetry was looked for, except any that an order of spins or orbitals brings, so the crystal may be unstable against one.", "The values with spin–orbit coupling rest on a further run, with no atom moved and the spins started along c. All the others leave it out. With Pa to Cm we haven't tested the coupling's effect on the formation energy against measurement, and it can differ much between functionals and between programs.", "The hull is built from a list of measured and predicted phases of these elements, in the same method. Most of those were relaxed by a learned potential and then loosely by DFT, which in a few left the potential's cell as it was.", "The energies of the metals with a U, and of O₂, F₂ and Cl₂, each have a shift that is fitted to measured formation enthalpies.", "The density takes Pu's mass number as 244.", "The formation energy is relative to bcc Ba, Fe's fitted energy, distorted δ-Pu (not its usual form, antiferromagnetic in r²SCAN, unlike the real metal) and O₂'s fitted energy.", "Our list of phases has no other structure of this formula, so none was compared.", "A partly filled 5f shell has several states in r²SCAN, and a calculation can end in one that is up to 0.1 eV per atom above the lowest, with another gap and another ranking of the magnetic orders.", "The moments on plutonium are the spins alone, without the orbital moment, which opposes the spin and is usually as large or larger. The real moments on plutonium, and their order, may be quite different, or they may vanish.", "Plutonium has no stable isotope, so this crystal is radioactive.", "With spin–orbit coupling a gap in r²SCAN+U is usually too narrow, so it needn't be nearer the real one than the gap without.", "r²SCAN+U can choose the wrong magnetic order, or give one to a crystal that really has none."], "caution": "Some of these results are doubtful; see the notes after them.", "values": {"formation_energy_eV_per_atom": -2.475, "energy_above_hull_meV_per_atom": 80, "band_gap_eV": 1.59, "gap_is_direct": false, "least_direct_gap_eV": 1.67, "density_g_per_cm3": 6.16, "volume_Å3_per_atom": 15.97, "magnetic_order": "ferromagnetic", "kind_of_order_is_decided_in_this_method": false, "net_moment_μB_per_formula_unit": 6.0, "formation_energy_with_spin_orbit_eV_per_atom": -2.549, "band_gap_with_spin_orbit_eV": 1.29, "dimensions_of_bonding": 3, "is_polar": false, "nearest_neighbours_Å": {"Pu–O": 2.0, "Fe–O": 2.03, "Ba–O": 2.69}, "neighbours": {"Ba": "6 O at 2.69 Å [BaO₆ octahedron, angles 81 to 99°]", "Fe": "6 O at 2.03 Å [FeO₆ octahedron, angles 79 to 96°]", "Pu": "6 O at 2.00 Å [PuO₆ octahedron, angles 80 to 96°]", "O": "1 Pu at 2.00 Å, 1 Fe at 2.03 Å and 1 Ba at 2.69 Å"}, "shortest_distances_of_other_pairs_Å": {"Fe–Pu": 3.09}, "lowest_mixture_of_other_formulas": [{"formula": "BaPuO4", "space_group": "Pbcm", "share_of_atoms": 0.667, "formation_energy_eV_per_atom": -3.123, "structure_is_by_analogy": true}, {"formula": "Fe2O3", "space_group": "R-3c", "share_of_atoms": 0.278, "formation_energy_eV_per_atom": -1.703, "structure_is_from": "the Materials Project"}, {"formula": "O2", "share_of_atoms": 0.056}], "energy_above_that_mixture_meV_per_atom": 80}, "structure": {"cell": {"a": 5.36, "c": 11.553}, "sites": [["Ba", "2b", 0, 0, 0], ["Fe", "2c", "1/3", "2/3", 0.25], ["Pu", "2d", "2/3", "1/3", 0.25], ["O", "12i", 0.0044, 0.3775, 0.6544]], "relaxed_in": "r²SCAN+U (U = 2.5 eV on Fe)", "before_relaxation": {"source": "a calculated one from the Alexandria database", "space_group": "P-31c", "cell": {"a": 5.414, "c": 11.665}, "sites": [["Ba", "2b", 0, 0, 0], ["Fe", "2c", "1/3", "2/3", 0.25], ["Pu", "2d", "2/3", "1/3", 0.25], ["O", "12i", 0.0046, 0.3779, 0.6544]]}}, "notes_on_the_results": {"notes": ["Through its 6 O, Ba shares corners with 6 Fe and 6 Pu. Through its 6 O, Fe shares edges with 3 Pu, and corners with 6 Ba. Through its 6 O, Pu shares edges with 3 Fe, and corners with 6 Ba.", "The magnetic order is undecided, since the lowest states are too close to rank with confidence.", "The gap depends on the order: in r²SCAN+U and on the same k-points, another state, with opposed spins and no net moment, has a gap that is 0.07 eV wider.", "Occupations of the d shells' natural orbitals, out of 1 for each spin, with U = 2.5 eV on Fe: Fe, majority 1.00 × 2, 0.99 × 3 and minority 0.27 × 2, 0.10 × 2, 0.08.", "The band gap is indirect, from M to Γ. Both edges of the gap belong to the majority spin. The least direct gap within one spin lies at M. r²SCAN puts the filled 5f levels of plutonium too high and the empty ones too low, so the real gap may be much wider than r²SCAN's, as it was by 1.5 to 2 eV in our tests of three dioxides."]}, "run_times": {"relaxation_and_ground_state": ["The learned potential PET-OMat, first guess at the structure, which DFT may not use (18 atoms): 8 s on 4 vCPUs (AMD EPYC).", "r²SCAN+U single point, 14 runs (18 atoms): from 25 s (48 k-points, light settings) to 16 min (48 k-points, spin-polarised) on 4 vCPUs (Intel Xeon), summing to 38 min.", "r²SCAN+U single point, 12 runs (spin-polarised): from 16 s (36 atoms, 25 k-points, light settings) to 60 s (18 atoms, 196 k-points) on 16 vCPUs (Intel Xeon), summing to 8.0 min.", "r²SCAN+U relaxation, 5 runs (18 atoms, spin-polarised): from 76 s (48 k-points, 5 steps) to 17 min (75 k-points, 18 steps) on 16 vCPUs (Intel Xeon), summing to 26 min.", "r²SCAN+U search for the lowest filling of the orbitals (18 atoms, 12 k-points, spin-polarised, light settings): 60 s on 4 vCPUs (Intel Xeon).", "r²SCAN+U single point with band energies, 2 runs (18 atoms, 196 k-points, spin-polarised): 37 s (bands at 37 k-points) and 41 s (bands at 18 k-points) on 16 vCPUs (Intel Xeon).", "r²SCAN+U single point with band energies (18 atoms, 32 k-points, bands at 14 k-points, spin-polarised): 57 s on 4 vCPUs (Intel Xeon).", "r²SCAN+U+SOC single point with band energies, 2 runs (18 atoms, 32 k-points): 45 s (bands at 14 k-points) and 6.7 min (with a search for the band edges over many further k-points) on 16 vCPUs.", "Together these used 14 vCPU-hours."]}}